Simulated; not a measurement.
{"formula": "LaOF", "space_group": "R-3m", "property": "band gap", "method": {"name": "HSE06, without phonons or spin–orbit coupling, but for the values that name the coupling", "program": "dft"}, "notes": ["HSE06's band edges were sought on its k-mesh, at points where the ground state's bands lie at or near their edges, and where its own levels pointed to a narrower gap. So a place that symmetry doesn't fix is usually taken from those bands, and is only rough.", "Coordinates of k are in the reciprocal axes of the conventional cell."], "structure": {"cell": {"a": 4.049, "c": 20.224}, "sites": [["La", "6c", 0, 0, 0.2419], ["O", "6c", 0, 0, 0.1228], ["F", "6c", 0, 0, 0.3706]], "relaxed_in": "r²SCAN", "starting_structure": "a calculated one from the Materials Project"}, "values": {"band_gap_eV": 5.85, "gap_type": "direct", "valence_top_at": "near k = (0.33, 0.33, 0)", "conduction_bottom_at": "near k = (0.33, 0.33, 0)", "least_direct_gap_eV": 5.85, "band_gap_with_spin_orbit_eV": 5.85}, "ground_state": {"method": "r²SCAN", "program": "dft", "energy_above_hull_meV_per_atom": 0, "band_gap_eV": 4.67, "magnetic_order": "none"}, "notes_on_the_results": {"notes": ["Spin–orbit coupling doesn't change the gap in r²SCAN on this structure, and so is taken not to change HSE06's."], "on_the_method": {"known_error": "In our tests on crystals other than halides to which it gave 4 to 6 eV, HSE06 missed 14 measured band gaps by 0.4 eV on average, nearly always too narrow, and 28 edges of absorption by as much, either way."}}, "run_times": {"this_property": ["HSE06 single point with band energies (6 atoms, 64 k-points, bands at 1 k-point): 8 s on 16 vCPUs (AMD EPYC).", "r²SCAN+SOC single point with band energies (6 atoms, 108 k-points, with a search for the band edges over many further k-points): 5 s on 16 vCPUs (AMD EPYC).", "Together these used 3.5 vCPU-minutes.", "Of these, the runs added for a study of the band edges with spin–orbit coupling (methods run: r²SCAN+SOC) used 80 vCPU-seconds.", "A calculation may also rest on runs that weren't added for it."]}}